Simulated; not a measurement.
{"formula": "Mg2InPN4", "space_group": "Pmn2_1", "property": "Seebeck coefficient against doping and temperature", "of": {"carriers": "holes"}, "method": {"name": "Boltzmann equation at a constant relaxation time, on r²SCAN's bands with spin–orbit coupling", "program": "The DFT code and BoltzTraP2 26.3.1"}, "notes": ["BoltzTraP2 interpolated the bands from 174 k-points that symmetry leaves distinct, and misses further points near the edges by about 1 meV.", "Each mass is that of one parabolic band with as many holes and the same conductivity or Seebeck coefficient.", "The values without an axis are for grains of all orientations side by side.", "While one sign of carrier conducts, the coefficient depends on how the relaxation time changes with energy, and not on its length. The second set of values has scattering in proportion to the density of states, which in doped crystals missed measurements by more, nearly always falling short, and sometimes had the wrong sign.", "Doping only moves the Fermi level in the static crystal's bands, which is crude at 10²¹ per cm³. Phonon drag and polarons are left out, and whether the crystal can be so doped or so heated isn't calculated.", "The remaining notes are on the crystal's structure and ground state.", "The gap in r²SCAN is typically 20 to 30% too narrow, by our tests."], "caution": "Some of these results are doubtful; see the notes after them.", "values": {"net_doping_per_cm3": [1e+18, 1e+19, 1e+20, 1e+21], "seebeck_coefficient_microvolt_per_K": {"300 K": [670, 471, 275, 92], "600 K": [736, 538, 340, 147], "900 K": [779, 581, 383, 189]}, "seebeck_coefficient_with_scattering_by_density_of_states_microvolt_per_K": {"300 K": [631, 434, 242, 78], "600 K": [707, 509, 311, 118], "900 K": [743, 544, 346, 148]}, "seebeck_coefficient_by_axis_microvolt_per_K": {"a": {"300 K": [671, 473, 276, 92], "600 K": [732, 534, 336, 139], "900 K": [764, 566, 367, 169]}, "b": {"300 K": [623, 425, 228, 48], "600 K": [698, 500, 303, 125], "900 K": [780, 582, 386, 213]}, "c": {"300 K": [691, 493, 296, 109], "600 K": [772, 574, 377, 189], "900 K": [838, 640, 442, 253]}}, "conductivity_over_relaxation_time_1e18_per_ohm_m_s": {"300 K": [0.014, 0.14, 1.4, 12], "600 K": [0.012, 0.12, 1.2, 11], "900 K": [0.0099, 0.099, 0.98, 8.9]}, "conductivity_over_relaxation_time_by_axis_1e18_per_ohm_m_s": {"a": {"300 K": [0.033, 0.33, 3.3, 30], "600 K": [0.028, 0.28, 2.8, 25], "900 K": [0.022, 0.22, 2.2, 20]}, "b": {"300 K": [0.0035, 0.035, 0.33, 1.8], "600 K": [0.0021, 0.021, 0.2, 1.4], "900 K": [0.0015, 0.015, 0.15, 1.3]}, "c": {"300 K": [0.0053, 0.053, 0.53, 5.5], "600 K": [0.0055, 0.055, 0.55, 5.6], "900 K": [0.0057, 0.057, 0.57, 5.8]}}, "fermi_level_below_the_valence_band_top_eV": {"300 K": [-0.14, -0.08, -0.02, 0.08], "600 K": [-0.33, -0.21, -0.09, 0.05], "900 K": [-0.55, -0.37, -0.19, 0.01]}, "conductivity_mass_in_electron_masses": {"300 K": [2.0, 2.0, 2.0, 2.3], "600 K": [2.4, 2.4, 2.4, 2.6], "900 K": [2.9, 2.9, 2.9, 3.2]}, "seebeck_mass_in_electron_masses": {"300 K": [3.9, 3.9, 3.9, 3.3], "600 K": [3.3, 3.3, 3.3, 3.0], "900 K": [3.0, 3.0, 3.0, 2.9]}, "highest_power_factor_over_relaxation_time_1e10_W_per_m_K2_s": {"300 K": 14, "600 K": 24, "900 K": 32}, "doping_at_that_power_factor_per_cm3": {"300 K": 4e+20, "600 K": 7e+20, "900 K": 1e+21}, "seebeck_coefficient_at_that_power_factor_microvolt_per_K": {"300 K": 168, "600 K": 178, "900 K": 189}, "gap_of_these_bands_eV": 2.36}, "structure": {"cell": {"a": 6.433, "b": 5.662, "c": 5.23}, "sites": [["Mg", "4b", 0.2472, 0.169, 0], ["In", "2a", 0, 0.3522, 0.4981], ["P", "2a", 0, 0.676, 0.9925], ["N", "2a", 0, 0.3938, 0.0828], ["N", "2a", 0, 0.6898, 0.6775], ["N", "4b", 0.2078, 0.8188, 0.1046]], "relaxed_in": "r²SCAN", "starting_structure": "a calculated one from the Alexandria database"}, "ground_state": {"method": "r²SCAN", "program": "dft", "energy_above_hull_meV_per_atom": 8, "magnetic_order": "none"}, "notes_on_the_results": {"notes": ["The bands have a gap of 2.36 eV, against a gap of 2.36 eV without spin–orbit coupling.", "Within 0.3 eV of their top, the valence bands have maxima at Γ (one valley), at the zone-boundary point k = (0, 0.5, 0) (one valley) and at the zone-boundary point k = (0.5, 0, 0.5) (one valley, 0.24 eV lower). Here k is in the reciprocal axes of the conventional cell. Valleys with a barrier of under 15 meV between them count as one.", "The highest power factor is sought among the dopings of 10¹⁷ to 10²¹ per cm³ that give the coefficient the carriers' own sign, and leave the Fermi level within 0.5 eV of the gap. At 900 K it is still rising at one of those limits."], "on_the_method": {"known_error": "In our only tests with gaps over 1 eV in r²SCAN, on three oxides and TiCoSb, whose gaps reach 2.2 eV, it fell short of all 14 measured coefficients, typically by a third."}}, "run_times": {"this_property": ["r²SCAN+SOC single point with band energies, 3 runs (16 atoms, 48 k-points): from 20 s (bands at 45 k-points) to 50 s (bands at 121 k-points) on 16 vCPUs (AMD EPYC), summing to 92 s.", "BoltzTraP2, band interpolation and Boltzmann transport (16 atoms, 16 bands, 174 irreducible k-points): 7 s on 4 vCPUs (AMD EPYC).", "BoltzTraP2, band interpolation and search for valleys (16 atoms, 16 bands, 174 irreducible k-points): 4 s on 4 vCPUs (AMD EPYC).", "Together these used 25 vCPU-minutes."]}}